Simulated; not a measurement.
{"formula": "RbKTi4(PO4)6", "space_group": "R-3", "property": "refractive index and optical absorption", "method": {"name": "r²SCAN by independent particles, moved to HSE06's gap, without excitons, local fields, phonons or spin–orbit coupling", "program": "dft", "known_error": "In our tests on 54 crystals with direct gaps over 1.2 eV, it missed the refractive index measured below the gap by 3% on average, while Abbe numbers were about a quarter too high, and absorption near the edge was often only half the measured."}, "notes": ["The onsets share the error of HSE06's gap. In our tests on 35 oxides of early transition metals to which it gave over 4 eV, HSE06's gap was always wider than the measured one, mostly an edge of absorption, by 1.0 eV on average.", "Coordinates of k are in the reciprocal axes of the conventional cell.", "The remaining notes are on the crystal's structure and ground state.", "In a wide-gap oxide of Ti, V, Nb, Ta, Mo or W, the gap in r²SCAN is typically 0 to 15% below the measured edge of absorption, by our tests."], "values": {"refractive_index_at_long_wavelengths": 1.82, "electronic_permittivity": 3.32, "refractive_index_at_589_nm": 1.87, "refractive_index_at_589_nm_by_polarisation": {"across c": 1.86, "along c": 1.89}, "birefringence_at_long_wavelengths": 0.028, "birefringence_at_589_nm": 0.03, "abbe_number": 23, "onset_of_direct_absorption_at_1_per_μm_eV": 4.6, "onset_above_band_gap_eV": 0.1, "onset_of_direct_absorption_at_10_per_μm_eV": 4.71, "direct_absorption_at_589_nm_per_μm": 0, "efficiency_of_an_ideal_solar_cell_0.5_μm_thick_by_direct_absorption_percent": 0.0}, "structure": {"cell": {"a": 8.335, "c": 23.391}, "sites": [["Rb", "3a", 0, 0, 0], ["K", "3b", 0, 0, 0.5], ["Ti", "6c", 0, 0, 0.1514], ["Ti", "6c", 0, 0, 0.3511], ["P", "18f", 0.0007, 0.2816, 0.2493], ["O", "18f", 0.0062, 0.8184, 0.4025], ["O", "18f", 0.0537, 0.2103, 0.8973], ["O", "18f", 0.0738, 0.2145, 0.2002], ["O", "18f", 0.0458, 0.8384, 0.6968]], "relaxed_in": "r²SCAN", "starting_structure": "a calculated one from the Materials Project"}, "ground_state": {"method": "r²SCAN", "program": "dft", "energy_above_hull_meV_per_atom": 0, "magnetic_order": "none"}, "notes_on_the_results": {"notes": ["Every transition is moved up by 1.28 eV, which makes the least direct gap 4.51 eV, as in HSE06. That is also its band gap, to within 0.02 eV.", "The transition across r²SCAN's least direct gap, at a point near k = (0, 0, 0.8), is forbidden or nearly so: its Kane energy 2|p|²/m is under 0.01 eV. The first transition at that point whose mean Kane energy is 1 eV or more lies 0.50 eV higher.", "The polarisations' onsets lie close together: their spread, from where one reaches 1 per μm to where all do, is 0.05 eV.", "Up to 12 eV, the mean ε₂, smoothed by 0.1 eV, has peaks of 5.6 at 5.3 eV, 2.2 at 7.0 eV, 1.6 at 8.8 eV and 1.5 at 10.1 eV."]}, "run_times": {"this_property": ["HSE06 single point with band energies (36 atoms, 16 k-points, bands at 5 k-points): 39 s on 16 vCPUs (Intel Xeon).", "r²SCAN single point with independent-particle optics (36 atoms, 50 k-points, 243 bands, k·p interpolation between the k-points): 25 s on 16 vCPUs (AMD EPYC).", "r²SCAN single point with independent-particle optics (36 atoms, 50 k-points, 1 k-point for the optics, 75 empty bands): 15 s on 16 vCPUs (Intel Xeon).", "Together these used 21 vCPU-minutes."]}}